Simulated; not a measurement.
{"material": "amorphous SiO₂/largely crystalline HfO₂ with an oxide layer of 50% Dy and 50% Zr, at 3.6×10¹⁴ cations/cm²", "family": "thinner and thicker dipole layers between amorphous silica and largely crystalline hafnia", "design": {"dopant": "Dy", "codopant": "Zr", "share": 50, "cations": 4}, "added_cations_1e14_per_cm2": {"Dy": 1.81, "Zr": 1.81}, "method": "Learned potentials made this structure. NEP89 quenched the two films, and PET-MAD relaxed them, and then, with every mass set to 25 u, melted the middle of the stack at 5000 K, held it at 3200 K for 4.5 ps, cooled it to 1400 K in 9 ps and then to 100 K, and relaxed it. r²SCAN in our DFT code at 500 eV (PAW, Γ point, dipole correction) then relaxed it for up to 12 steps, towards 0.12 eV/Å. Atoms tagged 0 stayed where the potentials put them, and those tagged 2 moved as one body. The undoped stacks' and crystalline oxides' values were calculated beforehand in our DFT code, with the same PAW files. A threshold shift is the vacuum step of a blank, which is the same stack with a layer of HfO₂, less this stack's. The learned potential is poor for open 4f shells, so it melted Y in place of Dy, and only the DFT relaxation tells the two apart. There Dy is trivalent, with its 4f electrons held in the core, so their levels are left out of the gap. The blank's layer has as many cations as this one. What HSE06 adds to the blank is taken from a blank with eight. No cell was tested for whether bonds still join the silica to the hafnia.", "check_against_measurements": "At this dose the method failed its check. With La, Al and Y, mean shifts from the blank were 0.165 V off, where predicting no shift gives 0.166, though the three came out in the measured order. From the stack with no layer, which wasn't the check's zero, they were 0.05 V off. The measured values were interpolated or scaled from other doses, and the other elements and quantities are unchecked at this one. Measured with Dy alone, in other stacks: about −0.25 V from a 1 nm cap, of which an unknown share reached the interface (Van Elshocht et al., Journal of Vacuum Science and Technology B 27, 209, 2009). No measured shift was compared for Zr.", "limits": "There is no silicon channel, gate metal or fixed charge, and the layer was put at the interface by hand. The potentials have no explicit long-range electrostatics. PET-MAD's energies favour large dipoles more than r²SCAN's do, so it probably exaggerates differences between layers. The slab's free faces can set its gap. The melt's height is fixed by an assumed volume for each oxide, which the added thickness mostly repeats.", "note": "This is one small glass. Its step scatters from glass to glass by 0.6 to 1.2 V, depending on the layer, so only the mean of many is a prediction. A state's shares are as our DFT code divides it among the atoms, and another division would give other shares.", "caution": "Some of these results are doubtful; see the notes after them.", "zero_of_the_shifts": "The blank only adds HfO₂ to HfO₂, which should shift nothing, yet its vacuum step lies 0.21 ± 0.05 V from that of the stack with no layer, for an unknown cause. So the zero of these shifts is unsure by about that much, and those from the blank were mostly more negative than the measured ones. This layer's mean shift is negative from the blank and positive from the stack with no layer, so the calculation doesn't show which way it moves a threshold.", "threshold_shift_of_all_cells_V": {"mean": -0.064, "standard_error": 0.065, "cells": 128, "mean_from_the_stack_with_no_layer": 0.15}, "r2SCAN": {"vacuum_step_hafnia_less_silica_eV": -1.217, "slab_gap_eV": 4.087, "highest_filled_state_shares": {"O": 0.95, "Si": 0.01, "Hf": 0.03, "Dy": 0.02, "Zr": 0.0}, "lowest_empty_state_shares": {"O": 0.4, "Si": 0.0, "Hf": 0.57, "Dy": 0.0, "Zr": 0.03}, "threshold_shift_V": -0.158, "largest_force_left_eV_per_angstrom": 0.089, "dopants": {"Dy": {"effective_coordination_number": 5.24, "oxygen_bond_angstrom": 2.244, "share_of_its_oxygens_on_Si": 0.23, "share_of_its_oxygens_on_Hf": 0.92}, "Zr": {"effective_coordination_number": 5.17, "oxygen_bond_angstrom": 2.093, "share_of_its_oxygens_on_Si": 0.0, "share_of_its_oxygens_on_Hf": 1.0}}, "Si_O_Si_bridges": 45, "oxygens_on_one_Si": 6, "O_O_bonds": 0}, "structure_from_the_learned_potentials": {"cell_angstrom": [10.5, 10.5, 28.0], "elements": "O O O O Si O O Si O O O Si O O Si O O Si O O O O O O O O O O Si O Si O Si O O Si O Si O O O O Si O Si O O Si O O Si Si Si O O Si O O O O O Si Si O Si Si O Si Si Si O O O O O O O O O O Hf Hf Hf Hf Hf O Hf O O Hf Hf O O O O O O O O Hf O O O Hf Hf O Hf O O Hf Hf O Hf O O Hf O O O O O O Hf O O Hf Hf Hf O O Hf Hf Hf O Hf O O O O O O O O O O O O Dy Dy Zr O O O O Zr", "tags": "01000010101100001000110010110110011101110110101010101000111111100011011021212121222121112212122222112212122111122221211112211211211122221111122111111111111", "positions_angstrom": [[1.927, 1.31, 7.809], [7.016, 7.064, 12.115], [3.949, 4.829, 6.038], [0.362, 1.265, 5.688], [1.901, 1.433, 6.176], [4.692, 8.739, 5.554], [2.925, 3.239, 15.53], [2.369, 4.428, 6.168], [1.043, 1.156, 12.92], [0.579, 6.617, 7.612], [0.524, 6.763, 12.282], [5.873, 7.044, 13.283], [9.398, 4.539, 7.389], [5.057, 4.369, 8.238], [8.849, 8.543, 6.233], [2.846, 0.21, 5.662], [0.658, 9.262, 12.176], [0.757, 1.27, 8.925], [10.086, 7.746, 5.512], [2.122, 8.178, 6.033], [9.376, 0.695, 11.529], [8.784, 5.212, 12.017], [7.41, 8.107, 5.601], [7.438, 3.297, 8.614], [5.26, 2.977, 10.396], [5.612, 6.641, 6.847], [4.844, 7.979, 9.786], [2.493, 7.835, 10.892], [5.364, 5.053, 6.808], [0.61, 4.127, 12.143], [4.063, 2.986, 11.497], [6.166, 9.104, 7.672], [8.04, 3.655, 7.137], [2.742, 3.603, 10.778], [0.489, 5.109, 9.746], [8.999, 8.136, 9.42], [9.86, 1.13, 8.121], [0.449, 0.295, 11.686], [4.122, 1.378, 11.887], [0.542, 2.636, 9.781], [2.357, 2.89, 5.614], [8.185, 9.299, 10.204], [7.692, 6.009, 11.123], [6.804, 4.389, 6.326], [1.135, 3.864, 10.626], [1.598, 4.3, 7.623], [4.488, 9.444, 11.883], [5.981, 8.136, 6.364], [6.684, 0.548, 11.526], [1.528, 5.65, 5.413], [5.129, 0.271, 11.208], [9.491, 1.085, 6.534], [6.121, 3.913, 9.401], [8.904, 10.156, 6.082], [3.611, 9.394, 7.86], [0.962, 7.053, 6.094], [5.875, 5.694, 14.141], [0.048, 8.108, 9.916], [8.396, 6.709, 9.858], [1.104, 0.274, 10.166], [6.605, 5.053, 10.43], [8.078, 10.2, 11.583], [4.06, 8.018, 11.233], [8.875, 8.168, 7.808], [4.966, 9.235, 8.751], [0.256, 5.11, 8.127], [4.496, 6.95, 12.35], [10.233, 5.378, 12.7], [3.306, 9.262, 6.26], [0.932, 7.966, 11.257], [5.043, 0.109, 9.6], [8.444, 2.309, 6.314], [2.568, 6.546, 22.525], [4.245, 3.573, 12.989], [2.564, 1.297, 22.528], [3.954, 0.379, 16.546], [6.065, 8.987, 22.584], [2.858, 2.556, 18.451], [4.313, 1.337, 20.574], [2.758, 6.021, 14.627], [9.566, 5.175, 21.054], [4.316, 2.59, 22.158], [0.817, 7.839, 22.155], [7.438, 9.553, 14.832], [7.814, 7.84, 22.155], [0.935, 0.407, 16.708], [0.673, 6.784, 18.456], [6.313, 0.579, 14.564], [7.815, 1.339, 20.573], [0.816, 2.589, 22.156], [1.008, 1.49, 18.498], [2.566, 8.987, 22.587], [5.597, 3.325, 15.502], [0.817, 4.061, 20.767], [0.812, 1.338, 20.572], [2.566, 3.738, 22.585], [9.564, 6.544, 22.526], [7.813, 6.589, 20.571], [6.083, 5.286, 18.927], [1.179, 6.977, 15.031], [6.064, 6.546, 22.525], [9.566, 3.735, 22.579], [2.221, 8.761, 14.917], [2.568, 10.425, 21.059], [0.245, 1.049, 14.768], [6.065, 1.297, 22.528], [6.066, 5.176, 21.054], [8.173, 8.18, 16.496], [7.704, 5.529, 16.756], [6.325, 4.112, 17.2], [4.342, 1.083, 18.441], [7.815, 9.312, 20.768], [6.066, 10.426, 21.058], [9.566, 8.984, 22.579], [6.066, 3.737, 22.582], [7.597, 1.342, 18.396], [4.314, 6.587, 20.568], [8.127, 9.409, 12.957], [5.951, 7.775, 18.223], [2.503, 0.036, 18.882], [9.529, 8.123, 18.72], [4.315, 4.06, 20.768], [4.315, 7.838, 22.156], [9.627, 0.477, 18.803], [8.085, 3.052, 17.501], [7.816, 2.59, 22.156], [9.525, 9.496, 17.156], [4.254, 4.724, 14.663], [4.316, 9.31, 20.769], [2.471, 5.454, 18.925], [2.407, 4.108, 17.242], [4.414, 6.611, 18.459], [9.567, 10.425, 21.056], [0.82, 9.312, 20.769], [2.566, 5.175, 21.055], [7.815, 4.062, 20.766], [0.996, 5.647, 16.687], [4.32, 5.186, 16.921], [0.577, 3.162, 17.558], [9.654, 5.534, 18.776], [9.788, 2.615, 15.033], [9.566, 1.293, 22.528], [0.815, 6.586, 20.571], [6.022, 0.082, 18.991], [0.631, 8.135, 16.776], [10.219, 5.6, 14.316], [6.016, 8.263, 14.298], [4.575, 1.599, 14.639], [9.562, 4.303, 16.36], [7.778, 6.963, 18.204], [7.855, 0.174, 16.876], [5.757, 2.472, 18.251], [9.577, 10.017, 15.058], [2.942, 7.876, 17.915], [2.506, 9.412, 16.714]]}, "structure_after_r2SCAN": {"cell_angstrom": [10.5, 10.5, 28.0], "elements": "O O O O Si O O Si O O O Si O O Si O O Si O O O O O O O O O O Si O Si O Si O O Si O Si O O O O Si O Si O O Si O O Si Si Si O O Si O O O O O Si Si O Si Si O Si Si Si O O O O O O O O O O Hf Hf Hf Hf Hf O Hf O O Hf Hf O O O O O O O O Hf O O O Hf Hf O Hf O O Hf Hf O Hf O O Hf O O O O O O Hf O O Hf Hf Hf O O Hf Hf Hf O Hf O O O O O O O O O O O O Dy Dy Zr O O O O Zr", "tags": "01000010101100001000110010110110011101110110101010101000111111100011011021212121222121112212122222112212122111122221211112211211211122221111122111111111111", "positions_angstrom": [[1.927, 1.31, 7.809], [7.03, 6.938, 12.152], [3.949, 4.829, 6.038], [0.362, 1.265, 5.688], [1.901, 1.433, 6.176], [4.692, 8.739, 5.554], [2.734, 3.175, 15.252], [2.369, 4.428, 6.168], [1.11, 1.148, 12.804], [0.579, 6.617, 7.612], [0.505, 6.748, 12.35], [5.823, 6.956, 13.244], [9.398, 4.539, 7.389], [5.057, 4.369, 8.238], [8.849, 8.543, 6.233], [2.846, 0.21, 5.662], [0.614, 9.235, 12.141], [0.757, 1.27, 8.925], [10.086, 7.746, 5.512], [2.122, 8.178, 6.033], [9.376, 0.668, 11.537], [8.828, 5.128, 11.784], [7.41, 8.107, 5.601], [7.438, 3.297, 8.614], [5.245, 2.847, 10.279], [5.612, 6.641, 6.847], [4.823, 7.957, 9.751], [2.46, 7.808, 10.884], [5.364, 5.053, 6.808], [0.672, 4.116, 12.108], [4.024, 2.912, 11.337], [6.166, 9.104, 7.672], [8.04, 3.655, 7.137], [2.728, 3.532, 10.592], [0.489, 5.094, 9.738], [8.938, 8.098, 9.408], [9.86, 1.13, 8.121], [0.454, 0.262, 11.627], [4.075, 1.325, 11.817], [0.473, 2.6, 9.805], [2.357, 2.89, 5.614], [8.173, 9.33, 10.115], [7.632, 5.945, 11.063], [6.804, 4.389, 6.326], [1.131, 3.833, 10.581], [1.598, 4.3, 7.623], [4.5, 9.4, 11.846], [5.981, 8.136, 6.364], [6.686, 0.572, 11.446], [1.528, 5.65, 5.413], [5.135, 0.237, 11.185], [9.491, 1.085, 6.534], [6.104, 3.863, 9.378], [8.904, 10.156, 6.082], [3.611, 9.394, 7.86], [0.962, 7.053, 6.094], [5.78, 5.618, 14.112], [-0.039, 7.968, 9.963], [8.215, 6.709, 9.774], [1.096, 0.218, 10.112], [6.513, 4.973, 10.461], [8.059, 10.195, 11.505], [4.04, 7.982, 11.194], [8.875, 8.168, 7.808], [4.966, 9.235, 8.751], [0.256, 5.11, 8.127], [4.485, 6.873, 12.258], [10.187, 5.306, 12.606], [3.306, 9.262, 6.26], [0.903, 7.924, 11.263], [5.035, 0.105, 9.58], [8.444, 2.309, 6.314], [2.429, 6.466, 22.209], [4.182, 3.571, 12.778], [2.425, 1.216, 22.212], [3.813, 0.335, 16.25], [5.926, 8.906, 22.268], [2.72, 2.492, 18.155], [4.174, 1.256, 20.258], [2.601, 5.961, 14.376], [9.427, 5.095, 20.738], [4.177, 2.509, 21.842], [0.678, 7.758, 21.84], [7.29, 9.549, 14.656], [7.676, 7.759, 21.84], [0.849, 0.377, 16.429], [0.543, 6.729, 18.161], [6.142, 0.531, 14.271], [7.676, 1.259, 20.257], [0.677, 2.508, 21.841], [0.888, 1.432, 18.205], [2.427, 8.906, 22.272], [5.399, 3.206, 15.267], [0.678, 3.98, 20.452], [0.673, 1.257, 20.256], [2.427, 3.657, 22.27], [9.426, 6.463, 22.21], [7.674, 6.508, 20.255], [5.94, 5.218, 18.621], [1.048, 6.953, 14.744], [5.925, 6.465, 22.21], [9.427, 3.654, 22.263], [2.15, 8.688, 14.643], [2.429, 10.345, 20.743], [0.126, 1.071, 14.575], [5.926, 1.216, 22.212], [5.927, 5.095, 20.739], [8.063, 8.111, 16.238], [7.562, 5.466, 16.482], [6.19, 4.035, 16.904], [4.214, 1.036, 18.141], [7.676, 9.231, 20.452], [5.927, 10.345, 20.742], [9.427, 8.903, 22.263], [5.927, 3.657, 22.267], [7.453, 1.278, 18.104], [4.175, 6.506, 20.253], [8.023, 9.305, 12.808], [5.814, 7.709, 17.917], [2.381, -0.036, 18.58], [9.407, 8.051, 18.449], [4.176, 3.979, 20.452], [4.176, 7.757, 21.84], [9.491, 0.408, 18.496], [7.933, 2.972, 17.19], [7.677, 2.509, 21.84], [9.4, 9.426, 16.894], [4.098, 4.667, 14.45], [4.177, 9.229, 20.453], [2.336, 5.385, 18.632], [2.245, 4.052, 16.969], [4.284, 6.543, 18.156], [9.428, 10.344, 20.74], [0.681, 9.231, 20.453], [2.427, 5.094, 20.74], [7.676, 3.981, 20.451], [0.873, 5.611, 16.42], [4.16, 5.113, 16.639], [0.431, 3.106, 17.299], [9.525, 5.457, 18.46], [9.623, 2.61, 14.756], [9.427, 1.212, 22.213], [0.676, 6.506, 20.255], [5.876, 0.013, 18.675], [0.512, 8.115, 16.493], [10.028, 5.513, 14.194], [5.886, 8.204, 14.221], [4.369, 1.526, 14.368], [9.423, 4.27, 16.134], [7.637, 6.885, 17.922], [7.692, 0.094, 16.595], [5.628, 2.42, 17.996], [9.459, 10.032, 14.833], [2.798, 7.8, 17.636], [2.397, 9.348, 16.437]]}, "notes_on_the_results": {"known_limit": "Where our DFT code holds a lanthanide's 4f shell in the core, it uses pslibrary's PAW files with an added f projector. That projector was set by agreement with VASP, so a repeat in VASP isn't wholly independent. "}, "run_times": ["melt and quench of 2 cells with the learned potential PET-MAD, 64 runs (155 atoms): 1,913 to 5,503 s each on 4 vCPUs (AMD EPYC, Intel Xeon).", "r²SCAN relaxation in our DFT code, 128 runs (155 atoms): 96 to 713 s each on 16 vCPUs (AMD EPYC, Intel Xeon).", "HSE06 single point in our DFT code, 4 runs (155 atoms): 552 to 812 s each on 16 vCPUs (AMD EPYC)."]}